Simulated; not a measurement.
{"formula": "K4SrCl6", "space_group": "R-3c", "property": "relaxed structure and formation energy", "method": {"name": "r²SCAN+rVV10", "program": "dft"}, "notes": ["A learned potential took the relaxation's first steps, and DFT finished it. No distortion of lower symmetry was looked for, except any that an order of spins or orbitals brings, so the crystal may be unstable against one.", "The hull is built from a list of measured and predicted phases of these elements, in the same method. Most of those were relaxed by a learned potential and then loosely by DFT, which in a few left the potential's cell as it was.", "A label such as K1 counts that element's sites, in the structure's order.", "The formation energy is relative to bcc K, fcc Sr (ferromagnetic in r²SCAN+rVV10, unlike the real metal; the moments lower that metal by about 8 meV per Sr atom) and Cl₂ molecules.", "Our list of phases has no other structure of this formula, so none was compared.", "The gap of a halide in r²SCAN+rVV10 is typically 25 to 35% too narrow, by our tests."], "values": {"formation_energy_eV_per_atom": -2.424, "energy_above_hull_meV_per_atom": 45, "cohesive_energy_eV_per_atom": 3.65, "band_gap_eV": 5.7, "gap_is_direct": false, "least_direct_gap_eV": 5.73, "density_g_per_cm3": 2.29, "volume_Å3_per_atom": 30.08, "magnetic_order": "none", "dimensions_of_bonding": 3, "is_polar": false, "nearest_neighbours_Å": {"Sr–Cl": 2.83, "K–Cl": 3.12}, "neighbours": {"K1": "6 Cl at 3.12 Å [distorted KCl₆ trigonal prism]", "K2": "8 Cl (2 at 3.18, 4 at 3.32 and 2 at 3.47 Å)", "Sr": "6 Cl at 2.83 Å [SrCl₆ octahedron]", "Cl": "1 Sr at 2.83 Å and 5 K at 3.12 to 3.47 Å"}, "shortest_distances_of_other_pairs_Å": {"K–Sr": 3.78}, "lowest_mixture_of_other_formulas": [{"formula": "KCl", "space_group": "Fm-3m", "share_of_atoms": 0.636, "formation_energy_eV_per_atom": -2.288, "structure_is_from": "the Materials Project"}, {"formula": "KSr2Cl5", "space_group": "P2_1/c", "share_of_atoms": 0.364, "formation_energy_eV_per_atom": -2.785, "structure_is_from": "the Materials Project"}], "energy_above_that_mixture_meV_per_atom": 45}, "structure": {"cell": {"a": 12.314, "c": 15.117}, "sites": [["K", "6a", 0, 0, 0.25], ["K", "18e", 0.3747, 0, 0.25], ["Sr", "6b", 0, 0, 0], ["Cl", "36f", 0.0315, 0.1995, 0.3903]], "relaxed_in": "r²SCAN+rVV10", "before_relaxation": {"source": "a calculated one from the Alexandria database", "space_group": "R-3c", "cell": {"a": 12.68, "c": 15.463}, "sites": [["K", "6a", 0, 0, 0.25], ["K", "18e", 0.3669, 0, 0.25], ["Sr", "6b", 0, 0, 0], ["Cl", "36f", 0.0317, 0.1964, 0.3914]]}}, "notes_on_the_results": {"notes": ["No moments survive from a start with parallel spins.", "The band gap is indirect, from a point near k = (0.04, 0.47, 0.36) to Γ. The least direct gap lies at Γ. Here k is in the reciprocal axes of the conventional cell."], "on_the_method": {"known_error": "On compounds with a large volume per atom in our tests, it missed measured formation enthalpies by 0.06 eV per atom and volumes by 1.7% on average. Its competing phases and elements may have used any of our builds. Put on one zero, their energies agreed within 0.13 meV per atom in nine of ten, but about one magnetic run in fifty ended in another state."}}, "run_times": {"relaxation_and_ground_state": ["The learned potential PET-MAD, first guess at the structure, which DFT may not use (22 atoms): 12 s on 4 vCPUs (Intel Xeon).", "r²SCAN+rVV10 single point, 2 runs (22 atoms): 8 s (3×3×3 k-mesh, spin-polarised) and 9 s (54 k-points) on 16 vCPUs (Intel Xeon).", "r²SCAN+rVV10 relaxation (22 atoms, 3×3×3 k-mesh, 5 steps): 12 s on 16 vCPUs (Intel Xeon).", "r²SCAN+rVV10 single point with band energies, 3 runs (22 atoms, 3×3×3 k-mesh): from 14 s (bands at 22 k-points) to 20 s (bands at 28 k-points) on 16 vCPUs (Intel Xeon), summing to 50 s.", "Together these used 22 vCPU-minutes."]}}